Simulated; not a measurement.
{"formula": "CsLaGeSe4", "space_group": "P2_1", "property": "effective masses", "method": {"name": "r²SCAN+rVV10 without spin–orbit coupling or phonons, as the bare bands' conductivity masses, averaged over each edge's carriers at 300 K", "program": "The DFT code and BoltzTraP2 26.3.1", "known_error": "In our tests against HSE06 with spin–orbit coupling, r²SCAN's mean masses were 8% off for the electrons of 12 semiconductors and 13% off for the holes of nine, which were mostly too light."}, "notes": ["A carrier's mass is the harmonic mean over directions.", "The distance to the next band is the least at one k-point, among the states within 0.1 eV of the edge.", "Coordinates of k are in the reciprocal axes of the conventional cell.", "The remaining notes are on the crystal's structure and ground state.", "The gap in r²SCAN+rVV10 is typically 20 to 30% too narrow, by our tests."], "values": {"electron_mass_mₑ": 0.89, "electron_masses_by_direction_mₑ": {"along b": 0.42, "at 5° from a": 1.4, "at 5° from the normal to the ab plane": 3.5}, "electron_density_of_states_mass_mₑ": 1.1, "effective_density_of_conduction_states_at_300_K_per_cm3": 2.9e+19, "conduction_bottom_at": "zone-boundary point k = (0.5, 0, 0)", "distance_to_the_next_conduction_band_eV": 0.25, "hole_mass_mₑ": 0.72, "hole_masses_by_direction_mₑ": {"along b": 0.26, "at 2° from a": 3.1, "at 2° from the normal to the ab plane": 14}, "hole_density_of_states_mass_mₑ": 1.7, "effective_density_of_valence_states_at_300_K_per_cm3": 5.6e+19, "valence_top_at": "Γ", "distance_to_the_next_valence_band_eV": 0.16}, "structure": {"cell": {"a": 6.832, "b": 7.13, "c": 9.756, "beta": 109.78}, "sites": [["Cs", "2a", 0.2409, 0, 0.4368], ["La", "2a", 0.2668, 0.982, 0.9499], ["Ge", "2a", 0.2972, 0.5133, 0.177], ["Se", "2a", 0.0845, 0.5603, 0.9327], ["Se", "2a", 0.1038, 0.509, 0.3329], ["Se", "2a", 0.4567, 0.2586, 0.7806], ["Se", "2a", 0.5025, 0.2406, 0.207]], "relaxed_in": "r²SCAN+rVV10", "starting_structure": "a calculated one from the Open Quantum Materials Database"}, "ground_state": {"method": "r²SCAN+rVV10", "program": "dft", "energy_above_hull_meV_per_atom": 0, "magnetic_order": "none"}, "run_times": {"this_property": ["r²SCAN+rVV10 single point with band energies, 6 runs (14 atoms, 24 k-points): from 21 s (bands at 42 k-points) to 1.7 min (bands at 320 k-points) on 16 vCPUs (Intel Xeon), summing to 7.0 min.", "BoltzTraP2, band interpolation and Boltzmann transport (14 atoms, 6 bands, 690 irreducible k-points): 25 s on 4 vCPUs (AMD EPYC).", "Together these used 1.9 vCPU-hours."]}}